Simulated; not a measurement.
{"formula": "KFe2Se3", "space_group": "Cmcm", "property": "relaxed structure and formation energy", "method": {"name": "r²SCAN", "program": "dft", "known_error": "On compounds other than oxides and halides in our tests, it missed measured formation enthalpies by 0.06 eV per atom and volumes by 1.6% on average. Its competing phases and elements may have used any of our builds. Put on one zero, their energies agreed within 0.13 meV per atom in nine of ten, but about one magnetic run in fifty ended in another state."}, "notes": ["A learned potential took the relaxation's first steps, and DFT finished it. No distortion of lower symmetry was looked for, except any that an order of spins or orbitals brings, so the crystal may be unstable against one.", "The hull is built from a list of measured and predicted phases of these elements, in the same method. Most of those were relaxed by a learned potential and then loosely by DFT, which in a few left the potential's cell as it was.", "In our tests the cohesive energies of 22 transition metals missed by 0.4 eV per atom on average, and a compound carries its elements' errors in proportion.", "A label such as Se1 counts that element's sites, in the structure's order.", "The formation energy is relative to bcc K, ferromagnetic bcc Fe and trigonal Se.", "Our list of phases has no other structure of this formula, so none was compared.", "Its gap is called direct or indirect in the zone of the magnetic cell, which is twice as large as the crystal's primitive cell and folds its bands.", "r²SCAN can choose the wrong magnetic order, or give one to a crystal that really has none."], "caution": "Some of these results are doubtful; see the notes after them.", "structure": {"cell": {"a": 9.346, "b": 11.753, "c": 5.694}, "sites": [["K", "4c", 0, 0.1664, 0.25], ["Fe", "8e", 0.355, 0, 0], ["Se", "4c", 0, 0.6227, 0.25], ["Se", "8g", 0.2185, 0.8849, 0.25]], "relaxed_in": "r²SCAN", "before_relaxation": {"source": "a calculated one from the Materials Project", "space_group": "Cmcm", "cell": {"a": 9.11, "b": 11.433, "c": 5.359}, "sites": [["K", "4c", 0, 0.1664, 0.25], ["Fe", "8e", 0.3564, 0, 0], ["Se", "4c", 0, 0.6184, 0.25], ["Se", "8g", 0.2169, 0.8873, 0.25]]}}, "values": {"formation_energy_eV_per_atom": -0.782, "energy_above_hull_meV_per_atom": 0, "cohesive_energy_eV_per_atom": 3.74, "band_gap_eV": 1.2, "gap_is_direct": false, "least_direct_gap_eV": 1.27, "density_g_per_cm3": 4.12, "volume_Å3_per_atom": 26.06, "magnetic_order": "antiferromagnetic", "kind_of_order_is_decided_in_this_method": true, "net_moment_μB_per_formula_unit": 0.0, "dimensions_of_bonding": 3, "is_polar": false, "nearest_neighbours_Å": {"Fe–Se": 2.34, "K–Se": 3.56}, "neighbours": {"K": "10 Se at 3.56 to 3.89 Å", "Fe": "4 Se (2 at 2.34 and 2 at 2.44 Å) and 3 Fe (1 at 2.71 and 2 at 2.85 Å) [FeSe₄ tetrahedron, angles 107 to 114°]", "Se1": "4 Fe at 2.44 Å and 2 K at 3.78 Å", "Se2": "2 Fe at 2.34 Å (75° apart) and 4 K (2 at 3.56, 1 at 3.68 and 1 at 3.89 Å)"}, "lowest_mixture_of_other_formulas": [{"formula": "KFeSe2", "space_group": "C2/c", "share_of_atoms": 0.667, "formation_energy_eV_per_atom": -0.93, "structure_is_from": "the Materials Project"}, {"formula": "FeSe", "space_group": "P4/nmm", "share_of_atoms": 0.333, "formation_energy_eV_per_atom": -0.411, "structure_is_from": "the Materials Project"}], "energy_above_that_mixture_meV_per_atom": -25}, "measured": ["The measured magnetic order is antiferromagnetic, in a stripe pattern, at 5 K, by neutron diffraction, on a polycrystal (Caron et al., arXiv:1202.3676, 2012).", "The measured ordered moment of its Fe atoms is 2.1 ± 0.1 μB, at 5 K, by neutron diffraction, on a polycrystal (Caron et al., arXiv:1202.3676, 2012).", "The measured Néel temperature is about 250 K, by neutron diffraction, on a polycrystal (Caron et al., arXiv:1202.3676, 2012).", "A real order can be non-collinear, or repeat over a longer distance than any of the few arrangements that are calculated.", "An ordered moment that is measured by neutrons includes the orbital part, and in an antiferromagnet is lowered by zero-point fluctuations of the spins, while a calculated one is the spin within a sphere."], "notes_on_the_results": {"notes": ["Through its 4 Se, Fe shares edges with 3 Fe, and corners with 2 Fe (Fe–Se–Fe 107°). That count leaves out K.", "Without a U, the gap in r²SCAN of a compound with moments on an open d shell can be several times too narrow."]}, "run_times": {"relaxation_and_ground_state": ["r²SCAN single point, 2 runs (12 atoms): 17 s (160 k-points, light settings) and 20 s (32 k-points, spin-polarised) on 4 vCPUs (AMD EPYC).", "r²SCAN single point, 28 runs (spin-polarised): from 10 s (12 atoms, 160 k-points, light settings) to 39 s (24 atoms, 90 k-points, light settings) on 16 vCPUs (AMD EPYC), summing to 11 min.", "r²SCAN relaxation, 7 runs: from 10 s (12 atoms, 128 k-points, 2 steps) to 90 s (12 atoms, 128 k-points, spin-polarised, 15 steps) on 16 vCPUs, summing to 5.1 min.", "r²SCAN single point, 5 runs (spin-polarised, light settings): from 31 s (12 atoms, 180 k-points) to 43 s (12 atoms, 160 k-points) on 16 vCPUs (AMD EPYC), summing to 3.1 min.", "r²SCAN single point with band energies, 3 runs (24 atoms, 60 k-points, spin-polarised): from 34 s (bands at 18 k-points) to 60 s (bands at 57 k-points) on 16 vCPUs (AMD EPYC), summing to 2.4 min.", "Together these used 5.7 vCPU-hours."]}}